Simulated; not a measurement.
{"formula": "Sr2ZrMoO6", "space_group": "P2_1/c", "property": "Bader charges", "method": {"name": "r²SCAN+U (U = 2.7 eV on Mo), with Bader's analysis of the density", "program": "our DFT code", "known_error": "In our tests on over 100 crystals, our DFT code's and VASP's mean charges of an element differed by 0.01 e in the median, and by about 0.3 e at most, in perchlorates, where our DFT code's match a calculation with all the electrons."}, "notes": ["A Bader charge is not an oxidation state: in a salt it's usually smaller, and in an alloy it also counts how the atoms share the space.", "Our own script averages the atoms' charges, and gives any maximum of the density on a bond between two like atoms of a non-metal or metalloid to those atoms.", "The remaining notes are on the crystal's structure and ground state.", "The gap in r²SCAN+U may be too narrow, but a U on Mo or W can also open a gap in a crystal that is really a metal.", "r²SCAN+U can choose the wrong magnetic order, or give one to a crystal that really has none."], "values": {"mean_charges_e": {"Sr": 1.62, "Zr": 2.62, "Mo": 2.36, "O": -1.37}, "mean_basin_volumes_Å3": {"Sr": 16.2, "Zr": 9.8, "Mo": 10.4, "O": 13.6}}, "structure": {"cell": {"a": 5.77, "b": 5.765, "c": 9.898, "beta": 125.55}, "sites": [["Sr", "4e", 0.2432, 0.024, 0.7498], ["Zr", "2a", 0, 0, 0], ["Mo", "2d", 0.5, 0, 0.5], ["O", "4e", 0.1839, 0.2237, 0.4634], ["O", "4e", 0.2483, 0.7284, 0.4655], ["O", "4e", 0.3217, 0.0117, 0.2553]], "relaxed_in": "r²SCAN+U (U = 2.7 eV on Mo)", "starting_structure": "a calculated one from the Alexandria database"}, "ground_state": {"method": "r²SCAN+U", "program": "our DFT code", "energy_above_hull_meV_per_atom": 4, "magnetic_order": "antiferromagnetic"}, "run_times": {"this_property": ["Our DFT code, r²SCAN+U single point with Bader charges (40 atoms, 96 k-points, spin-polarised): 3.2 min on 16 vCPUs (AMD EPYC)."]}}